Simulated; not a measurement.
{"formula": "NaPrTe2", "space_group": "Fd-3m", "property": "point defect", "of": {"defect": "Te vacancy"}, "method": {"name": "DD-RSH-CAM supercell at one k-point, with the atoms held where r²SCAN+rVV10 left them after a search in PBEsol, and corrected for its size", "program": "VASP 6.6.1, with our DFT code for the band gap and the permittivities, and pydefect 0.10.1 for the correction", "known_error": "Seven anion vacancies' levels were 0.2 eV from measured ones on average."}, "notes": ["Charges from +2 to 0 were calculated, in a supercell of 64 atoms whose images lie 12.9 Å apart. There, at one mean-value k-point, away from Γ, VASP relaxed five defect structures with PBEsol, and then, with r²SCAN+rVV10, the best at each charge that the defect held. A relaxation stops, often at its first step in the second functional, once it is predicted to gain under 4 meV more in the first or 8 meV in the second, and that gain is counted. One that runs out of steps may have up to 50 meV left. The size correction (after Kumagai and Oba) uses a static permittivity of 15.7.", "VASP then ran DD-RSH-CAM on three of the defect's structures and on the perfect cell, with the atoms held. Those are the states that were stable in r²SCAN or might become so, and the hybrid hasn't tested any other charge. The valence-band top is the perfect cell's highest level, moved by r²SCAN's step from its k-point to the true top, and the gap of 1.9 eV is DD-RSH-CAM's by our DFT code. These values leave out spin–orbit coupling, which narrows the ground state's gap by 0.29 eV. The 4f electrons of Pr are held in the core, so any band edge, level or trapping that they would bring is left out. DD-RSH-CAM's share of exact exchange falls from 100% at short range to 14% at long range, which is the inverse of the crystal's electronic permittivity, and is half way between at 0.4 Å.", "The remaining notes are on the crystal's structure and ground state.", "Pr is calculated as trivalent, with its 4f electrons held in the core, so their moment and levels are left out. Its PAW file is pslibrary's, regenerated with an added f projector that was set by agreement with VASP.", "The gap in r²SCAN+rVV10 is typically 20 to 30% too narrow, by our tests.", "With spin–orbit coupling a gap in r²SCAN+rVV10 is usually too narrow, so it needn't be nearer the real one than the gap without.", "The ground state's values with spin–orbit coupling are our DFT code's without it, plus the changes that VASP finds in r²SCAN, since our DFT code can't add it with our PAW files that hold 4f electrons in the core."], "caution": "Some of these results are doubtful; see the notes after them.", "structure": {"origin_choice": 2, "cell": {"a": 12.869}, "sites": [["Na", "16c", 0, 0, 0], ["Pr", "16d", 0.5, 0.5, 0.5], ["Te", "32e", 0.2516, 0.2516, 0.2516]], "relaxed_in": "r²SCAN+rVV10", "starting_structure": "a measured one from the Crystallography Open Database"}, "values": {"host_band_gap_eV": 1.86, "stable_charges": [2, 1, 0], "further_charges_may_be_stable": true, "transition_levels": [{"charges": "+2/+1", "above_valence_band_eV": 1.58, "below_conduction_band_eV": 0.28}, {"charges": "+1/0", "above_valence_band_eV": null, "below_conduction_band_eV": null}]}, "ground_state": {"method": "r²SCAN+rVV10", "program": "our DFT code", "energy_above_hull_meV_per_atom": 0, "magnetic_order_without_4f_moments": "none"}, "notes_on_the_results": {"notes": ["As the Fermi level rises through the gap, the defect's charge goes from +2 to +1, then 0. (+2/+1) lies 1.58 eV above the valence-band top and 0.28 eV below the conduction-band bottom. (+1/0) isn't settled: at a charge of 0, a further electron may well be held like the one before it, but this method can't show by how much. It isn't known whether the defect can turn negative.", "Counting from the valence-band top, the study from r²SCAN+rVV10's energies, in HSE06's gap of 1.6 eV, has (+2/+1) at 1.12 eV; (+1/0) not settled. That puts (+2/+1) 0.51 eV below HSE06's conduction-band bottom.", "At a charge of +2, its 3 nearest Pr (at first 3.20 Å away) move about 0.3 Å outwards, and its 3 nearest Na (at first 3.24 Å away) move about 0.1 Å outwards. At a charge of +1, with one unpaired electron and 75% of the atoms' spin on three Pr, its 3 nearest Pr (at first 3.20 Å away) move about 0.1 Å outwards, and its 3 nearest Na (at first 3.24 Å away) move about 0.1 Å outwards.", "In DD-RSH-CAM some of the charge is in a band at a charge of 0, so that state is left out.", "These further numbers aren't settled. A state at a charge of 0 isn't counted, since some of the charge is in a band. If it is counted, then by DD-RSH-CAM's own states, at +2, +1 and 0, (+1/0) lies 0.11 eV inside the conduction band. The energy of so spread an electron depends on the cell. At its one k-point, the perfect crystal's lowest empty level lies 0.25 eV above the conduction-band bottom, and the electron gains up to 0.20 eV by exchange with itself.", "The remaining notes are on the crystal's structure and ground state.", "The ground state's band edges weren't searched for again with spin–orbit coupling, so its gap with that may be too wide."]}, "run_times": {"this_property": ["Our DFT code, r²SCAN DFPT permittivity and Born charges with their ground state (16 atoms, 4×4×4 k-mesh, 6×6×6 k-mesh for the field's response in a reduced basis): 5.9 min on 16 vCPUs (AMD EPYC).", "Our DFT code, RPA@r²SCAN dielectric matrix at one q-point with its ground state (16 atoms, 1 k-point, 2,223 empty bands, 100 eV screening cutoff): 1.7 min on 16 vCPUs (Intel Xeon).", "Our DFT code, DD-RSH-CAM single point (16 atoms, 3×3×3 k-mesh): 62 s on 16 vCPUs (Intel Xeon).", "Our DFT code, r²SCAN single point, 2 runs (16 atoms): 5 s (16 k-points) and 10 s (4×4×4 k-mesh) on 4 vCPUs.", "Our DFT code, r²SCAN single point with band energies, 3 runs (16 atoms): from 9 s (16 k-points, bands at 2 k-points) to 35 s (16 k-points, bands at 22 k-points) on 4 vCPUs (Intel Xeon), summing to 59 s.", "Our DFT code, HSE06 single point (16 atoms, 3×3×3 k-mesh): 66 s on 16 vCPUs (Intel Xeon).", "Our DFT code, r²SCAN DFPT Γ-point phonons, permittivity and Born charges with their ground state (16 atoms, 4×4×4 k-mesh, 6×6×6 k-mesh for the field's response in a reduced basis): 2.1 min on one H100 GPU.", "pydefect, finite-size charge corrections, 7 runs: 2 to 3 s each on 4 vCPUs, summing to 16 s.", "Its runs, timed or not, include those on the perfect crystal, and the semilocal search for the defect's structures."]}}